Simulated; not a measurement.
{"formula": "La3Pt2Al4", "space_group": "C2/m", "property": "plasma frequency and Fermi velocity", "method": {"name": "r²SCAN", "program": "The DFT code and BoltzTraP2 26.3.1", "known_error": "In our tests on 28 metals, its plasma frequencies missed the measured ones by 13% in the median and were mostly too high, most of all in the magnets Fe and FeSn, at 1.7 and 2.6 times the measured."}, "notes": ["BoltzTraP2 interpolated the bands from 2018 irreducible k-points. The sums over the Fermi surface are at 300 K, without spin–orbit coupling. The plasma frequency is Drude's, unscreened. All electrons are taken to have one mean free path λ, which isn't calculated. Correlations that make electrons heavier are left out."], "values": {"plasma_frequency_eV": 2.78, "rms_fermi_velocity_1e5_m_per_s": 2.99, "resistivity_times_mean_free_path_1e-16_ohm_m2": 21.5, "lowest_plasma_frequency_eV": 1.93, "highest_plasma_frequency_eV": 3.64, "resistivity_times_mean_free_path_along_best_axis_1e-16_ohm_m2": 13.3, "resistivity_times_mean_free_path_along_worst_axis_1e-16_ohm_m2": 36.9}, "structure": {"cell": {"a": 11.499, "b": 4.339, "c": 9.168, "beta": 111.02}, "sites": [["La", "2a", 0, 0, 0], ["La", "4i", 0.4018, 0, 0.3161], ["Pt", "4i", 0.3359, 0, 0.7], ["Al", "4i", 0.1578, 0, 0.4337], ["Al", "4i", 0.2703, 0, 0.9318]], "relaxed_in": "r²SCAN", "starting_structure": "a calculated one from the Alexandria database"}, "ground_state": {"method": "r²SCAN", "program": "dft", "energy_above_hull_meV_per_atom": 60, "magnetic_order": "none"}, "notes_on_the_results": {"notes": ["The plasma frequency is 3.64 eV along b, 2.50 at 9° from a and 1.93 at 9° from the normal to the ab plane, with a root mean square of 2.78. On their own k-mesh, these sums have 0.79 states per eV and atom at the Fermi level.", "The resistivity times λ is 13.3 × 10⁻¹⁶ Ω m² along b, 26.9 at 6° from a and 36.9 at 6° from the normal to the ab plane, with a harmonic mean of 21.5."]}, "run_times": {"this_property": ["r²SCAN single point with band energies, 8 runs (9 atoms, 240 k-points): from 13 s (bands at 125 k-points) to 33 s (bands at 1,009 k-points) on 16 vCPUs (AMD EPYC), summing to 2.9 min.", "BoltzTraP2, band interpolation and Boltzmann transport, 4 runs (9 atoms, 7 bands): from 3 s (125 irreducible k-points) to 19 s (2,018 irreducible k-points) on 4 vCPUs (AMD EPYC), summing to 30 s.", "Together these used 48 vCPU-minutes."]}}